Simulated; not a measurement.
{"formula": "MgCo2(PO4)2F2", "space_group": "P-1", "property": "altermagnetism and spin splitting", "method": {"name": "r²SCAN+U (U = 2.3 eV on Co)", "program": "dft", "known_error": "Its classing of a given order agreed with a second analysis for all 137 antiferromagnets in our tests, so it is as sure as the calculated order and structure."}, "notes": ["These values belong to the calculated collinear order, which may well not be the real one, and another order would have others.", "The remaining notes are on the crystal's structure and ground state.", "In our tests on oxides, the gap in r²SCAN with a U missed measured ones by 0.5 eV on average, and was about as often too wide as too narrow.", "r²SCAN+U can choose the wrong magnetic order, or give one to a crystal that really has none."], "caution": "The crystal's structure or ground state is in some doubt; see the notes after the results.", "values": {"is_altermagnet": false, "largest_spin_moment_within_a_sphere_μB": 3.05}, "structure": {"cell": {"a": 5.094, "b": 5.324, "c": 7.232, "alpha": 110.72, "beta": 108.3, "gamma": 92.15}, "sites": [["Mg", "1a", 0, 0, 0], ["Co", "1c", 0, 0.5, 0], ["Co", "1f", 0.5, 0, 0.5], ["P", "2i", 0.384, 0.5895, 0.7406], ["O", "2i", 0.1777, 0.6695, 0.8643], ["O", "2i", 0.3138, 0.3112, 0.0918], ["O", "2i", 0.3326, 0.2782, 0.6393], ["O", "2i", 0.3361, 0.7322, 0.5897], ["F", "2i", 0.1468, 0.8692, 0.2336]], "relaxed_in": "r²SCAN+U (U = 2.3 eV on Co)", "starting_structure": "a calculated one from the Materials Project"}, "ground_state": {"method": "r²SCAN+U", "program": "dft", "energy_above_hull_meV_per_atom": 77, "magnetic_order": "antiferromagnetic", "kind_of_order_is_decided_in_this_method": false}, "notes_on_the_results": {"notes": ["In the calculated order, spins are opposed in all of the Co1–Co2 pairs at 3.68 Å and in all of the Co1–Co1 pairs at 5.09 Å. An element's sites are numbered as they come in the structure. The real crystal's pattern can be another.", "It isn't an altermagnet, since a translation takes one spin's atoms to the other's, which makes the two spins' bands the same at every k-point. None of the orders that were searched is one.", "The remaining notes are on the crystal's structure and ground state.", "Learned potentials relaxed some other structures of this formula and put them higher, and DFT didn't calculate them, so one may still be lower."]}}